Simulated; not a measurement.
{"formula": "LiAgPb2Br6", "space_group": "R3", "property": "refractive index and optical absorption", "method": {"name": "r²SCAN with spin–orbit coupling, by independent particles, with the shift that would give HSE06's gap without the coupling, and without excitons, local fields or phonons", "program": "dft", "known_error": "In our tests it missed 15 measured gaps of compounds of Tl, Pb or Bi by 0.4 eV on average, mostly too low, and eight refractive indices were 4% too high."}, "notes": ["Each transition is smeared by 0.1 eV, which limits how well an onset is placed.", "If this is a halide perovskite, its gap with the coupling is far too narrow: in our tests by 0.5 eV with germanium, and in static cubic cells by 1.1 to 2.1 with tin and 1.5 with lead.", "The remaining notes are on the crystal's structure and ground state.", "r²SCAN+rVV10 puts Cu's and Ag's filled d levels too high, so such a compound's gap is typically 1 to 2 eV too narrow, and can close.", "With spin–orbit coupling a gap in r²SCAN+rVV10 is usually too narrow, so it needn't be nearer the real one than the gap without."], "structure": {"cell": {"a": 7.341, "c": 19.307}, "sites": [["Li", "3a", 0, 0, 0], ["Ag", "3a", 0, 0, 0.4992], ["Pb", "3a", 0, 0, 0.1979], ["Pb", "3a", 0, 0, 0.6947], ["Br", "9b", -0.0015, 0.616, 0.2602], ["Br", "9b", 0.0176, 0.3892, 0.7578]], "relaxed_in": "r²SCAN+rVV10", "starting_structure": "a calculated one from the Alexandria database"}, "values": {"refractive_index_at_long_wavelengths": 2.16, "electronic_permittivity": 4.67, "refractive_index_at_589_nm": 2.28, "refractive_index_at_589_nm_by_polarisation": {"across c": 2.3, "along c": 2.24}, "birefringence_at_long_wavelengths": 0.05, "birefringence_at_589_nm": 0.065, "abbe_number": 12, "onset_of_direct_absorption_at_1_per_μm_eV": 3.19, "onset_above_band_gap_eV": 0.03, "onset_of_direct_absorption_at_10_per_μm_eV": 3.45, "direct_absorption_at_589_nm_per_μm": 0, "efficiency_of_an_ideal_solar_cell_0.5_μm_thick_by_direct_absorption_percent": 2.8}, "ground_state": {"method": "r²SCAN+rVV10", "program": "dft", "energy_above_hull_meV_per_atom": 35, "magnetic_order": "none"}, "notes_on_the_results": {"notes": ["Every transition is moved up by 0.70 eV, which without the coupling would make the least direct gap 4.09 eV, as in HSE06. The coupling narrows r²SCAN's least direct gap by 0.91 eV, to 2.49 eV, which the shift makes 3.19 eV. It narrows r²SCAN's band gap by 0.90 eV, and the same change turns the 4.06 eV in HSE06 into 3.16 eV.", "Up to 10 eV, the mean ε₂, smoothed by 0.1 eV, has peaks of 3.6 at 4.1 eV, 5.3 at 5.4 eV, 5.5 at 6.3 eV and 4.2 at 7.9 eV.", "Sunlight (AM1.5G) offers 1.2 mA/cm² above the band gap of 3.16 eV, of which a film 500 nm thick on a mirror, with no reflection at its front, absorbs 1.1. With only the radiative loss of a perfect absorber with that gap, a film's efficiency would be 2.8%.", "Without the coupling, by the same functional and shift, absorption would reach 1 per μm at 4.09 eV, which is 0.03 eV above its band gap of 4.06 eV; the index at 589 nm would be 2.20; the Abbe number would be 17.4; a film's efficiency would be 0.0%."]}, "run_times": {"this_property": ["r²SCAN single point, 2 runs (10 atoms): 8 s (3×3×3 k-mesh) and 16 s (5×5×5 k-mesh) on 4 vCPUs (Intel Xeon).", "r²SCAN single point with band energies, 4 runs (10 atoms, 3×3×3 k-mesh): from 12 s (bands at 15 k-points) to 21 s (bands at 40 k-points) on 4 vCPUs (Intel Xeon), summing to 72 s.", "HSE06 single point with band energies (10 atoms, 16 k-points, bands at 6 k-points): 20 s on 16 vCPUs (Intel Xeon).", "r²SCAN+SOC single point with band energies (10 atoms, 3×3×3 k-mesh, with a search for the band edges over many further k-points): 9 s on 16 vCPUs (Intel Xeon).", "r²SCAN+SOC single point with independent-particle optics (10 atoms, 4×4×4 k-mesh, 12×12×12 k-mesh for the optics, 198 bands): 6.6 min on 16 vCPUs (Intel Xeon).", "r²SCAN single point with independent-particle optics (10 atoms, 4×4×4 k-mesh, 12×12×12 k-mesh for the optics, 99 bands): 65 s on 16 vCPUs (Intel Xeon).", "r²SCAN single point with independent-particle optics (10 atoms, 4×4×4 k-mesh, 99 bands, k·p interpolation between the k-points): 50 s on 4 vCPUs (Intel Xeon).", "Together these used 2.3 vCPU-hours."]}}